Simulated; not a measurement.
{"formula": "RhPt2Cu", "space_group": "R-3m", "property": "magnetic ground state among collinear orders", "method": {"name": "r²SCAN", "program": "dft", "known_error": "On metals with no moment on V to Ni or in an f shell in our tests, it told rightly whether a magnet has a net moment or is an antiferromagnet in 4 of 7, gave moments to 7 of 18 that have no magnetic order, and made weak magnets' moments several times too large. Its competing phases and elements may have used any of our builds. Put on one zero, their energies agreed within 0.13 meV per atom in nine of ten, but about one magnetic run in fifty ended in another state."}, "notes": ["The moments are spins alone, and a site's is that within a sphere whose radius is about 0.4 of its atom's shortest bond.", "The values with spin–orbit coupling rest on a further run, with no atom moved and the spins started along c. All the others leave it out.", "The magnetic orders were compared without spin–orbit coupling, which is strong on Rh, and can change which is lowest."], "caution": "Some of these results are doubtful; see the notes after them.", "values": {"magnetic_order": "ferromagnetic", "kind_of_order_is_decided_in_this_method": true, "net_moment_μB_per_formula_unit": 0.9, "magnetisation_T": 0.19, "site_moments_μB": {"Rh": 0.56, "Pt": 0.17, "Cu": 0.04}, "spin_polarisation_at_fermi_level_percent": -8, "with_spin_orbit": {"sizes_of_spin_moments_μB": {"Rh": 0.4}, "net_spin_moment_μB_per_formula_unit": 0.61}, "without_it_on_the_same_k_points": {"sizes_of_spin_moments_μB": {"Rh": 0.49}, "net_spin_moment_μB_per_formula_unit": 0.8}, "list_of_orders": [{"order": "parallel spins (0.4 μB on Rh)", "energy_meV_per_magnetic_atom": 0}, {"order": "spins opposed in all of the Rh–Rh pairs at 8.94 Å (0.3 μB on Rh)", "energy_meV_per_magnetic_atom": 1.6}, {"order": "no moments", "energy_meV_per_magnetic_atom": 5.6}]}, "structure": {"cell": {"a": 2.724, "c": 26.338}, "sites": [["Rh", "3a", 0, 0, 0], ["Pt", "6c", 0, 0, 0.2471], ["Cu", "3b", 0, 0, 0.5]], "relaxed_in": "r²SCAN", "starting_structure": "a calculated one from the Alexandria database"}, "ground_state": {"method": "r²SCAN", "program": "dft", "energy_above_hull_meV_per_atom": 48}, "notes_on_the_results": {"notes": ["By their coarse meshes of k-points, the list's energies can be several meV off.", "The polarisation is averaged over about 0.1 eV, and is negative since it favours the minority spin.", "The crystal lies 48 meV per atom above another structure of this formula, one from Alexandria in space group Cmmm.", "DFT often gives a metal weak moments that the real one lacks, so this one's may not be real.", "This is the lowest state found from seven collinear starts. The list's distances and energies, per Rh, are from rougher runs with fewer k-points, on the structure relaxed from parallel spins. With the two compared states relaxed and with the full k-points, the best other state lies 4.5 meV per Rh higher."]}}